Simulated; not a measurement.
{"formula": "SbO(AsO4)", "space_group": "P2_12_12_1", "property": "point defect", "of": {"defect": "W on Sb's site"}, "method": {"name": "r²SCAN supercell at one k-point, searched from several starting structures in PBEsol, relaxed in VASP, given its energies by single points in our DFT code, corrected for its size, and set against HSE06's band edges", "program": "VASP 6.6.1 for the supercells' structures, with our DFT code for their energies, our DFT code for the band edges and the permittivity, and pydefect 0.10.1 for the correction", "known_error": "Twenty donors' levels were 0.15 eV from measured ones on average, but the seven deeper than 0.1 eV were 0.4 off and the worst 1.4; formation energies were 0.5 eV off for Schottky and Frenkel pairs, nearly all in halides, and a like calculation of neutral oxygen vacancies was 0.8 eV off. All those tests but the oxygen vacancies' had VASP's energies for the supercells, and not our DFT code's. The cells weren't relaxed again in our DFT code, which would usually change the energies only slightly. A capture's relaxation and emission peak are more sensitive to that."}, "notes": ["Charges from +1 to −1 were calculated, in a supercell of 56 atoms whose images lie 9.8 Å apart. There, at one mean-value k-point, away from Γ, VASP relaxed eleven defect structures with PBEsol, and then, with r²SCAN, the best at each charge that the defect held. A relaxation stops, often at its first step in the second functional, once it is predicted to gain under 4 meV more in the first or 8 meV in the second, and that gain is counted. One that runs out of steps may have up to 50 meV left. The size correction (after Kumagai and Oba) uses a static permittivity of 6.5 to 8.4 by axis.", "Spin–orbit coupling is left out, though it is strong in the 5d shell of W, so any level or spin that involves that shell is less sure.", "The remaining notes are on the crystal's structure and ground state.", "The gap in r²SCAN is typically 20 to 30% too narrow, by our tests."], "caution": "Some of these results are doubtful; see the notes after them.", "structure": {"cell": {"a": 4.923, "b": 8.789, "c": 9.215}, "sites": [["Sb", "4a", 0.1171, 0.152, 0.3972], ["As", "4a", 0.1069, 0.5291, 0.7879], ["O", "4a", 0.0503, 0.5011, 0.9675], ["O", "4a", 0.0797, 0.8243, 0.0283], ["O", "4a", 0.1778, 0.6123, 0.2454], ["O", "4a", 0.1869, 0.0201, 0.8061], ["O", "4a", 0.2226, 0.706, 0.7494]], "relaxed_in": "r²SCAN", "starting_structure": "a calculated one from the Materials Project"}, "values": {"host_band_gap_eV": 3.97, "stable_charges": [1, 0], "further_charges_may_be_stable": true, "transition_levels": [{"charges": "+1/0", "above_valence_band_eV": 3.06, "below_conduction_band_eV": 0.91, "kind": "electron localised at the defect"}], "formation_energy_with_fermi_level_at_valence_band_top_eV": {"+1": -2.58, "0": 0.48}, "formation_energy_with_fermi_level_in_mid_gap_eV": -0.59, "growth_for_these_energies": {"favours_the_defect": "most", "chemical_potentials_from_elements_at_0_K_eV": {"W": -5.94, "Sb": -2.7}, "in_equilibrium_with": ["solid AsO₂ from the Materials Project", "solid WO₃ from the Materials Project"]}, "unpaired_electrons": {"+1": 0, "0": 1}, "capture_of_a_carrier": {"charge_before": 0, "captures": "hole", "zero_phonon_line_eV": 3.06, "relaxation_energy_eV": 0.8, "mean_phonon_energy_meV": 92, "huang_rhys_factor": 8.6, "classical_barrier_to_nonradiative_capture_eV": 1.6, "emission_peak_if_radiative_eV": 2.26, "emission_width_at_300_K_eV": 0.66}}, "ground_state": {"method": "r²SCAN", "program": "our DFT code", "energy_above_hull_meV_per_atom": 0, "magnetic_order": "none"}, "notes_on_the_results": {"notes": ["Aligned by the mean electrostatic potential, HSE06's valence-band top lies 0.89 eV below r²SCAN's, and its conduction-band bottom 0.34 eV above r²SCAN's, whose gap is 2.74 eV with the supercell's settings. These values leave out spin–orbit coupling, which hardly changes the ground state's gap. Unless it is said below, a deep level stays put while those edges move, so its depth changes by that edge's shift.", "The formation energies and levels are from single points in our DFT code with r²SCAN, at the same k-point, on the structures that VASP relaxed: the perfect cell's and the defect's at charges of +1, 0 and −1, and also as the trapped electron distorts it. The elements' energies are our DFT code's too, as the chemical potentials are. The structures, the spins, the orbitals that decide which states count and the relaxation that follows a capture are VASP's. So are r²SCAN's own gap and band edges above, and the energy by which the perfect crystal traps a carrier, which therefore compares only roughly with the energies here.", "At the level (+1/0) the electron is localised on a single W (one with 6 O neighbours). Its energy is taken from the orbital that it fills, in the distorted cell with that orbital empty, since r²SCAN would spread it out, and moves with the conduction-band bottom from r²SCAN to HSE06. It isn't known whether the defect can turn negative, since no starting structure put a second electron into the first one's distortion.", "At a charge of +1, it has 6 O at 1.83 to 1.96 Å, where Sb had 6 O at 1.92 to 2.01 Å. At a charge of 0 the defect has the localised electron. 68% of its orbital is on one W. The W's 6 bonds to O, of 1.83 to 1.96 Å, lengthen by 0.04 Å.", "At a charge of 0 the defect can capture a hole from the valence-band top, which frees 3.06 eV. The atoms then move, by 1.6 amu^½ Å in mass-weighted distance, and give 0.80 eV to phonons, so the emission peaks at 2.26 eV. Of that relaxation, 0.41 eV is the correction for the cell's size, mostly for the ions' polarisation beyond it. The motion and its forces are only those within the cell. By the forces that set off that motion, the phonons' mean energy is 92 meV, and so the Huang–Rhys factor is 8.6. That makes the band 0.64 eV wide at half its height in the cold, and 0.66 eV at 300 K. The two states' parabolas cross 1.6 eV up, which is the classical barrier to capture without light. Any error in HSE06's gap passes into these energies. Stiff modes rule the phonons' mean energy, so the Huang–Rhys factor is a lower bound. This isn't the light of a transition within W's own d or f shells, which wasn't calculated. The hole is taken from its band's edge, though by this method it first traps itself in this crystal, by 0.86 eV, which would lower the zero-phonon line by as much. In our tests in GaN, this method's emission peaks were 0.15 to 0.9 eV too low.", "Where W has a partly filled d or f shell, its levels are less sure, since r²SCAN misplaces such a shell. At a charge of −1 the extra electrons spread widely from each of the search's usual starting structures that settled in PBEsol, whose conduction band lies too low. So four distorted starting structures were relaxed again at a k-point where that band lies 0.69 eV higher. None gave a settled structure with those electrons localised in the gap. A DX centre isn't ruled out.", "O₂ is taken as no richer than at 1000 K and 1 bar, and all else is at 0 K. With the Fermi level less than 2.58 eV above the valence-band top its energy is below zero, so it would form until it had pushed the Fermi level back.", "Only the nearest neighbours are listed, so longer bonds may be left out. HSE06 often makes so wide a gap too narrow, by a few tenths of an eV or, in the widest, by over 2 eV, so levels may lie further from one edge or both than is given, and one just inside the true gap may be missed. The edges' error also passes into the formation energies of charged states, and of those with a shallow or localised carrier.", "The remaining notes are on the crystal's structure and ground state.", "Only estimates put some other structures of this formula higher, so one may still be lower. They rest partly on a stored DFT result in our DFT code's r²SCAN+rVV10, shifted by a fit to the scale of our DFT code's r²SCAN, and partly on a structure that a learned potential relaxed, and DFT didn't."]}, "run_times": {"this_property": ["Our DFT code, r²SCAN single point, 6 runs: from 14 s (56 atoms, 1 k-point) to 87 s (56 atoms, 1 k-point, spin-polarised) on 4 vCPUs, summing to 4.2 min.", "Our DFT code, HSE06 single point with band energies (28 atoms, 45 k-points, bands at 1 k-point): 3.5 min on 16 vCPUs (AMD EPYC).", "Our DFT code, r²SCAN single point with band energies, 2 runs (28 atoms, 54 k-points): 37 s (bands at 4 k-points) and 42 s (bands at 12 k-points) on 4 vCPUs.", "Our DFT code, r²SCAN DFPT Γ-point phonons, permittivity and Born charges with their ground state (28 atoms, 54 k-points, further k-points of its own for the field's response): 2.5 min on 16 vCPUs (AMD EPYC).", "pydefect, finite-size charge corrections, 18 runs: 2 to 4 s each on 4 vCPUs (AMD EPYC), summing to 54 s.", "Its runs, timed or not, include those on the perfect crystal, and any on an element, but not those behind its hull of competing phases."]}}